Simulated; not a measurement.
{"formula": "CaGe2Br6", "space_group": "C2/m", "property": "relaxed structure and formation energy", "method": {"name": "r²SCAN+rVV10", "program": "dft", "known_error": "On layered crystals in our tests, it missed measured formation enthalpies by 0.08 eV per atom and volumes by 1.9% on average. Its competing phases and elements may have used any of our builds. Put on one zero, their energies agreed within 0.13 meV per atom in nine of ten, but about one magnetic run in fifty ended in another state."}, "notes": ["The hull is built from a list of measured and predicted phases of these elements, in the same method. Most of those were relaxed by a learned potential and then loosely by DFT, which in a few left the potential's cell as it was.", "A label such as Br1 counts that element's sites, in the structure's order.", "The formation energy is relative to fcc Ca, diamond Ge and solid Br₂.", "Our list of phases has no other structure of this formula, so none was compared.", "The gap of a halide in r²SCAN+rVV10 is typically 25 to 35% too narrow, by our tests."], "structure": {"cell": {"a": 14.437, "b": 4.066, "c": 9.454, "beta": 102.4}, "sites": [["Ca", "2a", 0, 0, 0], ["Ge", "4i", 0.3312, 0, 0.6629], ["Br", "4i", 0.0309, 0, 0.3123], ["Br", "4i", 0.3074, 0, 0.3603], ["Br", "4i", 0.3569, 0, 0.9668]], "relaxed_in": "r²SCAN+rVV10", "before_relaxation": {"source": "a calculated one from the Alexandria database", "space_group": "C2/m", "cell": {"a": 15.165, "b": 4.143, "c": 10.625, "beta": 109.72}, "sites": [["Ca", "2a", 0, 0, 0], ["Ge", "4i", 0.3316, 0, 0.6627], ["Br", "4i", 0.0312, 0, 0.2873], ["Br", "4i", 0.3057, 0, 0.3857], ["Br", "4i", 0.3577, 0, 0.9414]]}}, "values": {"formation_energy_eV_per_atom": -1.129, "energy_above_hull_meV_per_atom": 12, "cohesive_energy_eV_per_atom": 3.27, "band_gap_eV": 2.76, "gap_is_direct": false, "least_direct_gap_eV": 2.88, "density_g_per_cm3": 4.07, "volume_Å3_per_atom": 30.11, "magnetic_order": "none", "dimensions_of_bonding": 2, "is_polar": false, "nearest_neighbours_Å": {"Ge–Br": 2.81, "Ca–Br": 2.87}, "neighbours": {"Ca": "6 Br (4 at 2.87 and 2 at 2.89 Å) [CaBr₆ octahedron, angles 86 to 94°]", "Ge": "6 Br (1 at 2.81, 3 at 2.82 and 2 at 2.83 Å) [GeBr₆ octahedron]", "Br1": "2 Ge at 2.82 Å and 1 Ca at 2.89 Å", "Br2": "3 Ge (1 at 2.81 and 2 at 2.83 Å)", "Br3": "1 Ge at 2.82 Å and 2 Ca at 2.87 Å"}, "lowest_mixture_of_other_formulas": [{"formula": "GeBr2", "space_group": "P2_1/c", "share_of_atoms": 0.667, "formation_energy_eV_per_atom": -0.563, "structure_is_from": "the Materials Project"}, {"formula": "CaBr2", "space_group": "R-3m", "share_of_atoms": 0.333, "formation_energy_eV_per_atom": -2.298, "structure_is_from": "Alexandria"}], "energy_above_that_mixture_meV_per_atom": 12}, "notes_on_the_results": {"notes": ["DFT reaches this structure both by itself and after a learned potential has taken the relaxation's first steps. No distortion of lower symmetry was looked for, except any that an order of spins or orbitals brings, so the crystal may be unstable against one.", "Through its 6 Br, Ca shares edges with 2 Ca and 4 Ge. Through its 6 Br, Ge shares edges with 2 Ca and 4 Ge.", "The strongest bonds, judged by their lengths, form layers, and the shortest contact between those is Br–Br at 3.84 Å.", "The CaBr₂ in the mixture lies 7 meV per atom below a measured form, which is in space group Pnnm (COD 4031227).", "No moments survive from a start with parallel spins.", "The band gap is indirect, from a point near k = (0.07, 0.3, 0.49) to the zone-boundary point k = (1, 0, −0.5). The least direct gap lies at a point near k = (1.1, 0, −0.4). Here k is in the reciprocal axes of the conventional cell."]}, "run_times": {"relaxation_and_ground_state": ["The learned potential PET-MAD, first guess at the structure, which DFT may not use (9 atoms): 12 s on 4 vCPUs (Intel Xeon).", "r²SCAN+rVV10 single point, 2 runs (9 atoms, 36 k-points, spin-polarised): 15 s each on 4 vCPUs (Intel Xeon).", "r²SCAN+rVV10 relaxation, 2 runs (9 atoms): 5 s (144 k-points, 2 steps) and 7 s (36 k-points, 9 steps) on 16 vCPUs (AMD EPYC).", "r²SCAN+rVV10 relaxation, 2 runs (9 atoms): 16 s (25 k-points, 6 steps) and 29 s (30 k-points, 4 steps) on 4 vCPUs (Intel Xeon).", "r²SCAN+rVV10 single point with band energies, 2 runs (9 atoms, 36 k-points): 6 s (bands at 87 k-points) and 6 s (bands at 54 k-points) on 16 vCPUs (AMD EPYC).", "r²SCAN+rVV10 single point with band energies (9 atoms, 36 k-points, bands at 15 k-points): 21 s on 4 vCPUs (Intel Xeon).", "Together these used 14 vCPU-minutes."]}}